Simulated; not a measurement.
{"formula": "CsPu2Br5", "space_group": "Immm", "property": "band gap", "method": {"name": "HSE06, without phonons or spin–orbit coupling", "program": "dft", "known_error": "We have no test on such magnets, and in our tests on four magnetic dioxides of actinides HSE06 missed the measured gap by 0.3 eV on average."}, "notes": ["The least direct gap is taken within one spin.", "Spin–orbit coupling, which is left out, splits the 5f bands of plutonium, and may change this gap markedly.", "HSE06 with spin–orbit coupling isn't set up here for magnets.", "Coordinates of k are in the reciprocal axes of the conventional cell.", "The remaining notes are on the crystal's structure and ground state.", "A partly filled 5f shell has several states in r²SCAN, and a calculation can end in one that is up to 0.1 eV per atom above the lowest, with another gap and another ranking of the magnetic orders. In our tests, r²SCAN's volumes for metals with moments on plutonium ran from 6% too small to 10% too large. In our tests, r²SCAN put plutonium's dihalides, Pu₂Cl₅ and Pu₂Br₅ 50 to 150 meV per atom below mixtures of the metal and the trihalide. That is doubtful, since a study of the phase diagram of Pu and PuCl₃ found no lower chloride (Los Alamos report LADC-5728).", "The ground state's moments on plutonium are the spins alone, without the orbital moments that spin–orbit coupling brings. The real moments on plutonium, and their order, may be quite different, and in many such metals they vanish.", "r²SCAN puts the filled 5f levels of plutonium too high and the empty ones too low, so the real gap may be much wider than r²SCAN's, as it was by 1.5 to 2 eV in our tests of three dioxides.", "r²SCAN+rVV10 can choose the wrong magnetic order, or give one to a crystal that really has none."], "caution": "The crystal's structure or ground state is in some doubt; see the notes after the results.", "values": {"band_gap_eV": 1.1, "gap_type": "indirect", "valence_top_at": "Γ", "conduction_bottom_at": "zone-boundary point k = (0, 0, 1)", "least_direct_gap_eV": 1.2, "least_direct_gap_at": "zone-boundary point k = (0, 0, 1)", "band_gap_with_spin_orbit_eV": null}, "structure": {"cell": {"a": 4.466, "b": 7.626, "c": 15.776}, "sites": [["Cs", "2a", 0, 0, 0], ["Pu", "4j", 0.5, 0, 0.3106], ["Br", "2d", 0.5, 0, 0.5], ["Br", "8l", 0, 0.263, 0.347]], "relaxed_in": "r²SCAN+rVV10", "starting_structure": "a calculated one from the Alexandria database"}, "ground_state": {"method": "r²SCAN+rVV10", "program": "dft", "energy_above_hull_meV_per_atom": 0, "band_gap_eV": 0.08, "band_gap_with_spin_orbit_eV": 0.0, "magnetic_order": "ferromagnetic", "kind_of_order_is_decided_in_this_method": false}, "notes_on_the_results": {"notes": ["Both edges belong to the majority spin.", "The remaining notes are on the crystal's structure and ground state.", "The magnetic order is undecided, since the lowest states are too close to rank with confidence.", "The gap depends on the order: in r²SCAN+rVV10 and on the same k-points, another state, with opposed spins and no net moment, has a gap of 0.22 eV."]}, "run_times": {"this_property": ["HSE06 single point with band energies, 2 runs (8 atoms, 36 k-points, bands at 8 k-points, spin-polarised): 4.5 to 4.8 min each on 16 vCPUs (Intel Xeon).", "PBEsol+U single point, 2 runs (8 atoms, 15 k-points, spin-polarised): 4 s each on 4 vCPUs (AMD EPYC).", "PBEsol+U search for the lowest filling of the orbitals (8 atoms, 15 k-points, spin-polarised, light settings): 7 s on 4 vCPUs (AMD EPYC).", "Together these used 2.5 vCPU-hours."]}}